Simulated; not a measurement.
{"formula": "Ca3Ag2Al7", "space_group": "R-3m", "property": "orbital make-up of the electronic states", "method": {"name": "r²SCAN, with Löwdin's projections of the states", "program": "our DFT code", "known_error": "In our tests on 61 crystals, our DFT code and VASP agreed within 0.05 eV on a centre and 1 point on a share nine times in ten, but another choice of orbitals often changes a share by 10 to 60% of itself, and typically moves a centre by 0.1 eV, or by 0.3 for an early metal's d and 0.7 for a metal's p."}, "notes": ["Our DFT code projects the states on free atoms' orbitals, made orthogonal by Löwdin's method, and our own script averages over energy, so counts and shares are approximate.", "A shell's centre is the mean energy of the middle 80% of its filled states, over all its element's atoms, and its marks are the means around their 10% and 90% points. Its count includes its share of the bonds, so a formally empty shell has one too.", "Energies are from the Fermi level, and states are counted down to −12 eV, or −17 for Al 3p. A shell may have gaps between its marks, so its centre is a mean and needn't be a level. Weight in a distant band can pull a mark far out, and the centre too.", "Densities of states are of both spins, and are converged to about 5%, except beside narrow peaks and in dips. Those at the Fermi level are averaged over about 0.1 eV, so beside a steep edge they take in its tail.", "The rest of the states lies in shells that aren't named, such as most elements' outer s, or in no orbital, as between the atoms. Most metals' empty p shells aren't projected on, so their neighbours' counts and shares take in part of that weight.", "The empty d shell of Ca is projected on for the shares, and not for the counts.", "The d shell of Ca is wide enough to take in part of the neighbours' states, so its weight at the Fermi level can be too high."], "structure": {"cell": {"a": 5.602, "c": 26.72}, "sites": [["Ca", "3a", 0, 0, 0], ["Ca", "6c", 0, 0, 0.1435], ["Ag", "6c", 0, 0, 0.3355], ["Al", "3b", 0, 0, 0.5], ["Al", "18h", 0.1694, 0.8306, 0.4152]], "relaxed_in": "r²SCAN", "starting_structure": "a measured one from the Crystallography Open Database"}, "values": {"filled_shells": {"Ag 4d": {"electrons_per_atom": 9.8, "centre_eV": -5.75, "lower_mark_eV": -6.6, "upper_mark_eV": -4.6}, "Al 3p": {"electrons_per_atom": 2.6, "centre_eV": -2.97, "lower_mark_eV": -7.0, "upper_mark_eV": -0.6}}, "states_at_the_fermi_level_per_eV_per_atom": 0.38, "mean_states_per_eV_per_atom_in_ranges_from_the_fermi_level": {"−1.5 to 0 eV": 0.42, "−0.3 to 0 eV": 0.38, "0 to 0.3 eV": 0.35, "0 to 1.5 eV": 0.31}, "shares_at_the_fermi_level_percent": {"Al 3p": 52, "Ca 3d": 27, "Ag 4d": 2, "the rest": 18}, "states_at_the_fermi_level_per_eV_per_atom_of_its_element": {"Ca 3d": 0.42, "Ag 4d": 0.046, "Al 3p": 0.34}}, "ground_state": {"method": "r²SCAN", "program": "our DFT code", "energy_above_hull_meV_per_atom": 0, "magnetic_order": "none"}, "notes_on_the_results": {"notes": ["Within 1.5 eV of the Fermi level the density of states, per eV and atom and averaged over about 0.1 eV, is highest (0.47) at −1.35 eV. Within 1.5 eV of the Fermi level it is lowest (0.25) at +0.75 eV."]}, "run_times": {"this_property": ["Our DFT code, r²SCAN single point with density of states, 2 runs (12 atoms, 8×8×8 k-mesh, 14×14×14 k-mesh for the density of states): 15 to 35 s each on 16 vCPUs (AMD EPYC).", "Of these, the runs added for the analysis of the shells used 4.0 vCPU-minutes.", "Of these, the runs added for the analysis of the Fermi level used 9.3 vCPU-minutes."]}}